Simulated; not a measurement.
{"step": "Rh(acac)(CO)2* + H* → Rh(CO)2* + Hacac*", "covered_by": "H*, 16 in the cell, or 10.2 a nm²", "abbreviations": {"Hacac": "acetylacetone (enol), C5H8O2", "acac": "acetylacetonate, C5H7O2"}, "face": "Rh(111)", "about": "Part of a network of reactions for the thermal atomic layer deposition of Rh on itself. The slab was cut from the crystal at rev-vdW-DF2's lattice (a = 3.811 Å), and is 6.6 Å thick, with its lowest 50% of atoms held. In rev-vdW-DF2's tests of this slab with Cl, CO and an adatom, a finer k-mesh than the energies' moved an energy of adsorption by up to 0.01 eV (0.6%), a wider cell (where the site was the same) by 0.04 eV (2.1%), and more held layers by 0.06 eV (3.0%), where the percentages are of those energies' mean size. The clean slab has no moment in rev-vdW-DF2, but r²SCAN+rVV10 has a magnetic state that is 3 meV an atom lower, which isn't used.", "method": "Plane-wave PAW DFT in our DFT code. rev-vdW-DF2 made the structures and vibrations, from starts that learned potentials proposed, and r²SCAN+rVV10, optB88-vdW and RPBE are single points on those structures. optB88-vdW is close kin to rev-vdW-DF2, so their agreement shows little. RPBE has no dispersion, so it binds large fragments too weakly, to the slab and to each other. A star marks what is adsorbed. Energies are electronic, with no zero-point energy unless they say so. PET-MAD ran with D3 dispersion. The slab is Rh100, with its lowest 50 atoms held, in a cell of 1.57 nm² by 25 Å, with a dipole correction. Its k-mesh is 2×2 shifted for structures and 3×3 for energies, which are extrapolated from a Gaussian smearing of 0.2 eV. Each energy had a search for lower electronic states. rev-vdW-DF2's also tested for a magnet, and the other methods have spin only where it found one. In a bond or a structure the slab's atoms are marked (s) and the layer's (l), and z is from the slab's highest atom under the layer alone. Atoms count as bonded within 1.22 times the sum of their covalent radii plus 0.1 Å, and hollows of different stacking aren't told apart. Wavenumbers are with the slab held still, so by the reduced mass the stretch of a bond to one of its atoms is too low, by up to about half where that atom is much the lighter. The layer is held still too, so the stretch of a heavy atom's bond to one of its light atoms can be several times too low. The layer's copies are spectators, and whatever the equation names is added to them. Every structure has that same count, which stay whole on the slab but are arranged anew, and its energy is taken against the layer alone, as its own search arranged it, which needn't be the lowest way. What is added can squeeze the spectators into the rest of a small cell, which can cost more than on a wide face at this coverage. Only a metal atom that is added, bare or in a complex, may bond to spectators, and not if one of its ligands is their like. Any other bond to one counts as another species, and so as another step. Whether such a layer would form, or last at a process's temperature, isn't tested here. Each reactant and product is at its lowest found, in a cell of its own with the whole layer. But Rh(acac)(CO)2* was sought by landing the free molecule, so a lower form may lie behind a barrier. A path may pass through such a form, and the values still count from the given one.", "the_layer_alone_in_rev-vdW-DF2": {"copies_by_their_bonds": {"H to 3 Rh": 16}}, "search": "The learned potential PET-MAD began 32 scans, tried tops in 48 further arrangements of the spectators, and refined the lowest. DFT tried 3 of its lowest paths, and a lower one may exist. Moves between sites, of the spectators too, are taken to be faster than the step.", "known_errors": ["Against 15 barriers of small molecules on Ru, Rh, Ir and NiAl, derived from measurements (three are those of functionals that match molecular beams, one of them RPBE), the mean absolute error was 0.41 eV (46% of the mean size) in rev-vdW-DF2, 0.50 (55%) in r²SCAN+rVV10, 0.35 (39%) in optB88-vdW and 0.16 (18%) in RPBE. On average rev-vdW-DF2 put the 7 from the gas 0.56 eV (77%) too low, the 5 splittings on the surface 0.29 eV (31%) too low and the 3 recombinations 0.28 eV (22%) too high. In rev-vdW-DF2, 29 differences between them of over 0.2 eV (0.87 on average) were 58% off, and 86% had the right sign. So rev-vdW-DF2 missed our pass mark (0.2 eV and 25%, with differences under 50% off and 85% right in sign). RPBE met it. Trends between faces are barely tested. No measured case had a halogen, a precursor or a large ligand, or was on Mo or a silicide.", "In all 26 whole reactions that were checked against tabulated enthalpies (of metal halides, carbonyls and RuO₄), all four methods put the way from the gaseous precursor to the film too far uphill, by a mean 1.6 to 1.9 eV a molecule (47% to 57% of the mean size). Their spread doesn't show this error, and how it's shared among the steps is unknown.", "That check is of clean faces. Among spectators only two values were checked, water's binding among O on Ru and CO's barrier to burning among O on Rh (with 0.44 of a layer, against the measured 0.5), and the mean absolute error was 0.18 eV (20% of the mean size) in rev-vdW-DF2, 0.33 (37%) in r²SCAN+rVV10, 0.18 (21%) in optB88-vdW and 0.27 (30%) in RPBE. These are too few for a pass.", "A lower arrangement may exist. A fragment that is no step's reactant has seldom had such a start.", "Of 161 random states and tops on covered faces, a search twice as long from another seed found one lower by over 0.1 eV for 29 (18%), by 1.12 eV at most, and only a higher one for 25. It found one for 1 of the 2 that had none.", "In 14 random cases with no spin in the narrower cells, VASP's r²SCAN+rVV10 gave the saddles' heights over their two ends within 0.008 eV of this program's on average (1.0% of their mean size), and 0.04 eV at worst."], "outcome": "The top is a saddle that was converged on DFT's forces, with a negative curvature along its mode. DFT relaxations from its two sides gave the structures before and after it. Those could stop at 0.05 eV/Å, so either may be a shelf and no true minimum. It's the highest point of a path of several stages, not all of which DFT followed.", "top_above_the_reactants_eV": {"covered": {"rev-vdW-DF2": 1.69, "r²SCAN+rVV10": 1.74, "optB88-vdW": 1.73, "RPBE": 1.8, "range": "0.11 eV, 6% of their mean size (0.05 eV without RPBE)"}, "clean": {"rev-vdW-DF2": 1.3, "r²SCAN+rVV10": 1.44, "optB88-vdW": 1.3, "RPBE": 1.16}}, "rates": {"about": "By transition-state theory, at kT/h over the highest in free energy of the top and the two sides, with no tunnelling, diffusion or count of equivalent paths. Where two fragments meet, a constant is per site, and is to be multiplied by both coverages. The adsorbate's atoms vibrate harmonically on a rigid slab, with imaginary modes and those under 50 cm⁻¹ raised to that, which understates the entropy of what is loosely bound. They leave out the layer's own vibrations and the entropy of its arrangements. The products apart have no energy here, so no rise to them is counted.", "°C": [200, 300, 400], "forward": {"rev-vdW-DF2_zero_point_change_to_the_top_eV": 0.08, "rev-vdW-DF2_prefactor_over_the_top_at_300_°C_per_s": "6.3e+12", "log10_rate_constant_per_s": {"rev-vdW-DF2": [-6.1, -2.7, -0.4], "r²SCAN+rVV10": [-6.7, -3.3, -0.8], "optB88-vdW": [-6.6, -3.1, -0.8], "RPBE": [-7.2, -3.7, -1.2], "range": [1.1, 1.0, 0.8], "range_without_RPBE": [0.6, 0.6, 0.4]}}}, "in_rev-vdW-DF2": {"apart": {"Rh(acac)(CO)2*": "Rh to 3 Rh; C to 1 Rh (×3)", "H*": "H to 3 Rh"}, "along_the_path": {"before": {"eV_against_the_top_on_the_structures_mesh": -0.35, "parting_Rh1–O15_Å": 2.33, "forming_O15–H20_Å": 0.98, "bonded": "Rh to 3 Rh; C to 1 Rh (×4); O to 1 Rh"}, "top": {"eV_against_the_top_on_the_structures_mesh": 0.0, "parting_Rh1–O15_Å": 2.8, "forming_O15–H20_Å": 0.99, "bonded": "Rh to 2 Rh; C to 1 Rh (×4); O to 1 Rh"}, "after": {"eV_against_the_top_on_the_structures_mesh": -0.47, "parting_Rh1–O15_Å": 3.77, "forming_O15–H20_Å": 0.99, "bonded": "Rh to 4 Rh; C to 1 Rh (×4); O to 1 Rh (×2)"}}, "at_the_top": {"bonds_to_the_slab_Å": {"Rh1–Rh(s)": [2.52, 2.69], "C6–Rh(s)": [2.32], "O7–Rh(s)": [2.1], "C8–Rh(s)": [2.17], "C10–Rh(s)": [2.13], "C16–Rh(s)": [2.05]}, "own_bonds_Å": {"C2–C6": 1.51, "C6–O7": 1.31, "C6–C8": 1.45, "C8–C10": 1.47, "C10–C11": 1.52, "C10–O15": 1.44, "Rh1–C16": 1.93, "C16–O17": 1.19, "Rh1–C18": 1.86, "C18–O19": 1.16}, "bader_charge_e": -0.45, "bader_charges_e": {"Rh1": 0.34, "C2": 0.01, "C6": 0.66, "O7": -1.02, "C8": -0.09, "C10": 0.37, "C11": 0.03, "O15": -1.03, "C16": 0.8, "O17": -1.09, "C18": 0.94, "O19": -1.1}, "work_function_eV": {"the_layer_alone": 5.46, "with_it": 5.02}, "wavenumbers_cm-1": "35i 43 46 63 77 92 96 107 147 151 197 208 217 224 230 266 293 305 311 353 356 368 412 440 449 473 482 513 544 561 631 754 844 897 929 976 994 1016 1049 1110 1178 1286 1299 1339 1352 1402 1404 1417 1428 1431 1754 1972 2917 2919 2977 2992 3023 3027 3037 3374", "to_the_nearest_spectators_Å": ["H5–H(l) 2.40", "C16–H(l) 2.46", "C11–H(l) 2.57"], "structure_Å": "Rh1 0.00 0.00 2.21; C2 -5.84 -0.56 2.93; H3 -5.57 -0.61 4.00; H4 -6.76 0.03 2.83; H5 -6.02 -1.59 2.58; C6 -4.67 0.06 2.20; O7 -3.63 -0.72 2.02; C8 -4.63 1.50 2.09; H9 -5.54 1.99 2.46; C10 -3.47 2.41 2.11; C11 -3.54 3.51 3.16; H12 -3.51 3.06 4.16; H13 -4.47 4.09 3.05; H14 -2.70 4.20 3.06; O15 -2.24 1.68 2.24; C16 -0.01 -1.91 1.96; O17 0.16 -2.84 2.68; C18 1.41 0.46 3.33; O19 2.37 0.64 3.95; H20 -1.53 2.36 2.20; Rh(s) -0.81 -1.49 0.12; Rh(s) 0.52 0.86 -0.10; Rh(s) -4.94 0.85 0.04; Rh(s) -3.58 -1.43 0.05; Rh(s) -3.53 3.12 0.11; H(l) -7.62 -2.26 0.93; H(l) -2.20 -2.33 0.93; H(l) -3.53 4.76 0.91"}}, "notes": ["Some of the clean face's values are from a cell of another width."], "doubts": ["Some of these results are doubtful; see the notes after them."], "notes_on_the_results": {"doubts": ["The new bond has already formed in the minimum before this top. DFT didn't follow the way there, so the barrier may be too low.", "On the clean face, the new bond has already formed in the minimum before the top. DFT didn't follow the way there, so the barrier may be too low."]}, "run_times": ["a search for a fragment's layers with the learned potential PET-MAD (137 atoms): 1,607 s on 16 vCPUs (AMD EPYC).", "anneals by molecular dynamics, and relaxations with a learned potential, and not DFT (116 atoms): 69 s on one shared H100.", "relaxations with a learned potential, and not DFT (116 atoms): 1 s on one shared H100.", "rev-vdW-DF2 relaxation of a slab in our DFT code, 4 runs (116 atoms): 57 to 90 s each on 16 vCPUs (AMD EPYC).", "rev-vdW-DF2 single point on a slab in our DFT code, with a search for lower electronic states, 4 runs (116 to 136 atoms): 55 to 1,163 s each on 16 vCPUs (AMD EPYC).", "a search for a fragment's poses with the learned potential PET-MAD (119 atoms): 940 s on 16 vCPUs (AMD EPYC).", "a search for a step's saddles with the learned potential PET-MAD, 3 runs (120 to 136 atoms): 4,273 to 9,323 s each on 16 vCPUs (AMD EPYC).", "a search for a fragment's poses among spectators with the learned potential PET-MAD (135 atoms): 1,061 s on 16 vCPUs (AMD EPYC).", "rev-vdW-DF2 search for a saddle and its ends in our DFT code, with the learned potential PET-MAD choosing the steps (136 atoms): 5,307 s on 16 vCPUs (AMD EPYC).", "r²SCAN+rVV10 single point on a slab in our DFT code, with a search for lower electronic states, 2 runs (116 to 136 atoms): 367 to 529 s each on 16 vCPUs (AMD EPYC).", "optB88-vdW single point on a slab in our DFT code, with a search for lower electronic states, 2 runs (116 to 136 atoms): 78 to 158 s each on 16 vCPUs (AMD EPYC).", "RPBE single point on a slab in our DFT code, with a search for lower electronic states, 2 runs (116 to 136 atoms): 70 to 122 s each on 16 vCPUs (AMD EPYC).", "rev-vdW-DF2 force constants of an adsorbate by finite differences in our DFT code, 4 runs (136 atoms): 1,365 to 1,867 s each on 16 vCPUs (AMD EPYC, Intel Xeon)."]}